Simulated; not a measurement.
{"formula": "Sc5CoGa2", "space_group": "Pbam", "property": "relaxed structure and formation energy", "method": {"name": "r²SCAN", "program": "dft", "known_error": "On magnetic metals in our tests, it missed measured formation enthalpies by 0.08 eV per atom and volumes by 2% on average. Its competing phases and elements may have used any of our builds. Put on one zero, their energies agreed within 0.13 meV per atom in nine of ten, but about one magnetic run in fifty ended in another state."}, "notes": ["A learned potential took the relaxation's first steps, and DFT finished it. No distortion of lower symmetry was looked for, except any that an order of spins or orbitals brings, so the crystal may be unstable against one.", "The hull is built from a list of measured and predicted phases of these elements, in the same method. Most of those were relaxed by a learned potential and then loosely by DFT, which in a few left the potential's cell as it was.", "In our tests the cohesive energies of 22 transition metals missed by 0.4 eV per atom on average, and a compound carries its elements' errors in proportion.", "The states at the Fermi level are averaged over about 0.1 eV.", "A label such as Sc1 counts that element's sites, in the structure's order.", "The formation energy is relative to hcp Sc (ferromagnetic in r²SCAN, unlike the real metal; the moments lower that metal by about 40 meV per Sc atom), ferromagnetic fcc Co (lower in r²SCAN than its usual form) and α-Ga.", "Our list of phases has no other structure of this formula, so none was compared.", "r²SCAN puts the magnetic metals Cr, Fe and Co too low in energy beside many of their compounds, so one that has been made can seem unstable, most of all where that element is among its competing phases. In our tests, the formation energies of CoSb, Co₂P, Zr₂Co, HfCo₂, FeGe, FeSi and Cr₃Si lay about 0.1 to 0.2 eV per atom above measured ones, but those of Pt's alloys with Cr or Fe (CrPt₃, FePt, FePt₃ and Fe₃Pt) lay about as far below.", "r²SCAN can give a metal moments that are too large, or that the real one lacks, and can choose the wrong order."], "caution": "Some of these results are doubtful; see the notes after them.", "structure": {"cell": {"a": 6.08, "b": 11.428, "c": 4.486}, "sites": [["Sc", "2a", 0, 0, 0], ["Sc", "4g", 0.1218, 0.2814, 0], ["Sc", "4h", 0.1727, 0.5955, 0.5], ["Co", "2c", 0, 0.5, 0], ["Ga", "4h", 0.1302, 0.8498, 0.5]], "relaxed_in": "r²SCAN", "before_relaxation": {"source": "a calculated one from the Alexandria database", "space_group": "Pbam", "cell": {"a": 6.17, "b": 11.329, "c": 4.462}, "sites": [["Sc", "2a", 0, 0, 0], ["Sc", "4g", 0.1214, 0.2851, 0], ["Sc", "4h", 0.1752, 0.5908, 0.5], ["Co", "2c", 0, 0.5, 0], ["Ga", "4h", 0.1203, 0.8455, 0.5]]}}, "values": {"formation_energy_eV_per_atom": -0.449, "energy_above_hull_meV_per_atom": 58, "cohesive_energy_eV_per_atom": 4.27, "band_gap_eV": 0.0, "states_at_fermi_level_per_eV_per_atom": 0.44, "unenhanced_sommerfeld_coefficient_mJ_per_K2_per_mol_of_atoms": 1.03, "density_g_per_cm3": 4.51, "volume_Å3_per_atom": 19.48, "magnetic_order": "antiferromagnetic", "kind_of_order_is_decided_in_this_method": false, "net_moment_μB_per_formula_unit": 0.0, "dimensions_of_bonding": 3, "is_polar": false, "nearest_neighbours_Å": {"Sc–Co": 2.61, "Sc–Ga": 2.81}, "neighbours": {"Sc1": "4 Ga at 2.93 Å, 2 Co at 3.04 Å and 8 Sc (4 at 3.19, 2 at 3.30 and 2 at 3.40 Å)", "Sc2": "1 Co at 2.61 Å, 4 Ga (2 at 2.81 and 2 at 3.10 Å) and 8 Sc at 3.12 to 3.40 Å", "Sc3": "2 Co at 2.71 Å, 4 Ga at 2.85 to 3.36 Å and 7 Sc at 3.03 to 3.33 Å", "Co": "8 Sc (2 at 2.61, 4 at 2.71 and 2 at 3.04 Å) [cube]", "Ga": "10 Sc at 2.81 to 3.36 Å"}, "shortest_distances_of_other_pairs_Å": {"Co–Ga": 3.61, "Ga–Ga": 3.78}, "lowest_mixture_of_other_formulas": [{"formula": "Sc8CoGa3", "space_group": "P6_3mc", "share_of_atoms": 0.682, "formation_energy_eV_per_atom": -0.498, "structure_is_by_analogy": true}, {"formula": "Sc3Co2Ga", "space_group": "P4/mmm", "share_of_atoms": 0.204, "formation_energy_eV_per_atom": -0.459, "structure_is_from": "Alexandria"}, {"formula": "Sc3Ga2", "space_group": "I4/mcm", "share_of_atoms": 0.114, "formation_energy_eV_per_atom": -0.643, "structure_is_from": "the Materials Project"}], "energy_above_that_mixture_meV_per_atom": 58}, "notes_on_the_results": {"notes": ["The relaxed crystal is itself among the listed phases, one from Alexandria.", "The magnetic order is undecided, since the lowest states are too close to rank with confidence."]}, "run_times": {"relaxation_and_ground_state": ["The learned potential PET-OMat, first guess at the structure, which DFT may not use (16 atoms): 9 s on 4 vCPUs (Intel Xeon).", "r²SCAN single point, 2 runs (16 atoms): 26 s (140 k-points, light settings) and 27 s (36 k-points, spin-polarised) on 4 vCPUs (AMD EPYC).", "r²SCAN single point, 14 runs (spin-polarised): from 16 s (16 atoms, 168 k-points, light settings) to 1.7 min (64 atoms, 40 k-points, light settings) on 16 vCPUs (AMD EPYC), summing to 8.6 min.", "r²SCAN relaxation (16 atoms, 126 k-points, spin-polarised, 6 steps): 35 s on 16 vCPUs (AMD EPYC).", "r²SCAN single point with band energies (16 atoms, 288 k-points, bands at 188 k-points, spin-polarised): 59 s on 16 vCPUs (AMD EPYC).", "Together these used 2.8 vCPU-hours."]}}